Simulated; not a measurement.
{"formula": "LiOsF6", "space_group": "R-3", "property": "infrared spectrum", "method": {"name": "r²SCAN, from the harmonic vibrations at Γ and the Born charges, with those charges from Berry phases, and with the electronic permittivity in HSE06", "program": "dft", "known_error": "In our tests of r²SCAN on 200 measured infrared and Raman lines of 41 crystals, half of the frequencies were within 1.6% and nine in ten within 7%, soft ones worst, but no intensity was compared with a measurement; none of those tests was on a magnet."}, "notes": ["In our tests HSE06's electronic permittivity was 5% below the measured one in MnO, and 7 to 25% below PBEsol+U's in four oxides.", "By symmetry, the optical modes are 3Ag + 3Eg, seen in Raman spectra alone; and 4Au + 4Eu, seen in infrared spectra alone.", "Only a few kinds of bond are examined in naming a mode's motion, so it may also stretch others.", "The magnetic order has less symmetry than the atoms, and the modes are averaged over its domains, so any splitting that it causes is left out.", "The lines are at their harmonic, transverse frequencies. Stability away from Γ wasn't calculated. Intensities are areas, averaged over directions and for a mole of the formula as it's written. A relative one has the largest as 100, and is null where symmetry forbids the line. Brackets give the direction of the field that is absorbed. Only the main shares of the kinetic energy are given.", "The values leave out spin–orbit coupling.", "The remaining notes are on the crystal's structure and ground state.", "With spin–orbit coupling a gap in r²SCAN is usually too narrow, so it needn't be nearer the real one than the gap without.", "The magnetic orders were compared without spin–orbit coupling, which is strong on Os, and can change which is lowest.", "r²SCAN can choose the wrong magnetic order, or give one to a crystal that really has none."], "caution": "The crystal's structure or ground state is in some doubt; see the notes after the results.", "structure": {"cell": {"a": 5.052, "c": 13.583}, "sites": [["Li", "3a", 0, 0, 0], ["Os", "3b", 0, 0, 0.5], ["F", "18f", 0.0117, 0.3822, 0.2471]], "relaxed_in": "r²SCAN", "starting_structure": "a calculated one from the Materials Project"}, "values": {"infrared_active_lines": 8, "strongest_line_cm-1": 610, "its_intensity_km_per_mol": 838, "total_intensity_km_per_mol": 2436, "highest_polar_longitudinal_frequency_cm-1": 700, "lines": [{"frequency_cm-1": 103, "symmetry": "Eg", "relative_intensity": null, "raman_active": true, "kinetic_energy": "F 100%", "motion": "turns OsF₆ groups"}, {"frequency_cm-1": 144, "symmetry": "Ag", "relative_intensity": null, "raman_active": true, "kinetic_energy": "F 100%", "motion": "turns OsF₆ groups"}, {"frequency_cm-1": 209, "symmetry": "Eu (⊥ c)", "relative_intensity": 2, "raman_active": false, "kinetic_energy": "F 98%", "motion": "bends OsF₆ groups"}, {"frequency_cm-1": 232, "symmetry": "Au (∥ c)", "relative_intensity": 2, "raman_active": false, "kinetic_energy": "F 92%", "motion": "bends OsF₆ groups"}, {"frequency_cm-1": 251, "symmetry": "Au (∥ c)", "relative_intensity": 17, "raman_active": false, "kinetic_energy": "F 74%, Os 18%", "motion": "bends OsF₆ groups"}, {"frequency_cm-1": 254, "symmetry": "Eg", "relative_intensity": null, "raman_active": true, "kinetic_energy": "F 100%", "motion": "bends OsF₆ groups"}, {"frequency_cm-1": 255, "symmetry": "Eu (⊥ c)", "relative_intensity": 25, "raman_active": false, "kinetic_energy": "F 61%, Li 20%, Os 19%", "motion": "bends OsF₆ groups"}, {"frequency_cm-1": 258, "symmetry": "Ag", "relative_intensity": null, "raman_active": true, "kinetic_energy": "F 100%", "motion": "bends OsF₆ groups"}, {"frequency_cm-1": 311, "symmetry": "Eu (⊥ c)", "relative_intensity": 64, "raman_active": false, "kinetic_energy": "Li 75%, F 21%"}, {"frequency_cm-1": 313, "symmetry": "Au (∥ c)", "relative_intensity": 36, "raman_active": false, "kinetic_energy": "Li 82%, F 15%"}, {"frequency_cm-1": 606, "symmetry": "Eg", "relative_intensity": null, "raman_active": true, "kinetic_energy": "F 100%", "motion": "stretches Os–F antisymmetrically"}, {"frequency_cm-1": 610, "symmetry": "Eu (⊥ c)", "relative_intensity": 100, "raman_active": false, "kinetic_energy": "F 83%, Os 16%", "motion": "stretches Os–F antisymmetrically"}, {"frequency_cm-1": 617, "symmetry": "Au (∥ c)", "relative_intensity": 45, "raman_active": false, "kinetic_energy": "F 81%, Os 17%", "motion": "stretches Os–F antisymmetrically"}, {"frequency_cm-1": 690, "symmetry": "Ag", "relative_intensity": null, "raman_active": true, "kinetic_energy": "F 100%", "motion": "stretches Os–F symmetrically"}]}, "ground_state": {"method": "r²SCAN", "program": "dft", "energy_above_hull_meV_per_atom": 0, "magnetic_order": "antiferromagnetic"}, "notes_on_the_results": {"notes": ["The Born charges, as means over directions and each element's atoms, are 1.37 for Li, 4.45 for Os and −0.97 for F. A line's dipole needn't follow from the mean Born charges, since their principal values run from −1.95 to −0.46 for F.", "The remaining notes are on the crystal's structure and ground state.", "Without a U, the gap in r²SCAN of a compound with moments on an open d shell can be several times too narrow."]}, "run_times": {"this_property": ["r²SCAN finite-difference Γ-point phonons with their ground state (16 atoms, 72 k-points, spin-polarised): 5.0 min on 16 vCPUs (AMD EPYC).", "r²SCAN single point with Berry-phase polarisation, 25 runs (16 atoms, 144 k-points, spin-polarised): 11 to 22 s each on 16 vCPUs (AMD EPYC), summing to 7.3 min.", "HSE06 single point (16 atoms, 24 k-points, spin-polarised): 22 s on 16 vCPUs (AMD EPYC).", "HSE06 DFPT permittivity and Born charges with their ground state (16 atoms, 24 k-points, further k-points of its own for the field's response, spin-polarised): 3.6 min on 16 vCPUs (AMD EPYC).", "Together these used 4.3 vCPU-hours."]}}